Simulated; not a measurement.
{"formula": "Cu3Mn3Se8", "space_group": "R-3m", "property": "relaxed structure and formation energy", "method": {"name": "r²SCAN", "program": "dft", "known_error": "On magnetic metals in our tests, it missed measured formation enthalpies by 0.08 eV per atom and volumes by 2% on average. Its competing phases and elements may have used any of our builds. Put on one zero, their energies agreed within 0.13 meV per atom in nine of ten, but about one magnetic run in fifty ended in another state."}, "notes": ["A learned potential took the relaxation's first steps, and DFT finished it. No distortion of lower symmetry was looked for, except any that an order of spins or orbitals brings, so the crystal may be unstable against one.", "The hull is built from a list of measured and predicted phases of these elements, in the same method. Most of those were relaxed by a learned potential and then loosely by DFT, which in a few left the potential's cell as it was.", "In our tests the cohesive energies of 22 transition metals missed by 0.4 eV per atom on average, and a compound carries its elements' errors in proportion.", "The states at the Fermi level are averaged over about 0.1 eV.", "A label such as Cu1 counts that element's sites, in the structure's order.", "The formation energy is relative to fcc Cu, antiferromagnetic δ-Mn (lower in r²SCAN than its usual form) and trigonal Se.", "Our list of phases has no other structure of this formula, so none was compared.", "Without a U, r²SCAN can turn an insulating sulfide or selenide with moments into a metal, as r²SCAN did GaV₄S₈ in our tests, though most such metals had no gap in HSE06 either.", "r²SCAN can give a metal moments that are too large, or that the real one lacks, and can choose the wrong order."], "structure": {"cell": {"a": 7.332, "c": 18.035}, "sites": [["Cu", "3a", 0, 0, 0], ["Cu", "6c", 0, 0, 0.3784], ["Mn", "9d", 0.5, 0, 0.5], ["Se", "6c", 0, 0, 0.2448], ["Se", "18h", 0.1563, 0.8437, 0.0865]], "relaxed_in": "r²SCAN", "before_relaxation": {"source": "a calculated one from the Alexandria database", "space_group": "R-3m", "cell": {"a": 7.306, "c": 18.189}, "sites": [["Cu", "3a", 0, 0, 0], ["Cu", "6c", 0, 0, 0.378], ["Mn", "9d", 0.5, 0, 0.5], ["Se", "6c", 0, 0, 0.2437], ["Se", "18h", 0.1551, 0.8449, 0.0881]]}}, "values": {"formation_energy_eV_per_atom": -0.505, "energy_above_hull_meV_per_atom": 27, "cohesive_energy_eV_per_atom": 3.48, "band_gap_eV": 0.0, "states_at_fermi_level_per_eV_per_atom": 0.58, "unenhanced_sommerfeld_coefficient_mJ_per_K2_per_mol_of_atoms": 1.37, "density_g_per_cm3": 5.86, "volume_Å3_per_atom": 19.99, "magnetic_order": "ferromagnetic", "kind_of_order_is_decided_in_this_method": true, "net_moment_μB_per_formula_unit": 8.98, "dimensions_of_bonding": 3, "is_polar": false, "nearest_neighbours_Å": {"Cu–Se": 2.37, "Mn–Se": 2.51}, "neighbours": {"Cu1": "6 Se at 2.52 Å [CuSe₆ octahedron, angles 86 to 94°]", "Cu2": "4 Se (3 at 2.37 and 1 at 2.41 Å) [CuSe₄ tetrahedron]", "Mn": "6 Se (4 at 2.51 and 2 at 2.54 Å) [MnSe₆ octahedron, angles 86 to 94°]", "Se1": "1 Cu at 2.41 Å and 3 Mn at 2.54 Å", "Se2": "2 Cu at 2.37 and 2.52 Å and 2 Mn at 2.51 Å"}, "shortest_distances_of_other_pairs_Å": {"Mn–Mn": 3.67, "Cu–Mn": 3.68}, "lowest_mixture_of_other_formulas": [{"formula": "CuMn2Se4", "space_group": "Fd-3m", "share_of_atoms": 0.75, "formation_energy_eV_per_atom": -0.651, "structure_is_by_analogy": true}, {"formula": "CuSe", "space_group": "P-3m1", "share_of_atoms": 0.214, "formation_energy_eV_per_atom": -0.203, "structure_is_from": "our own calculations"}, {"formula": "Se", "share_of_atoms": 0.036}], "energy_above_that_mixture_meV_per_atom": 27}, "notes_on_the_results": {"notes": ["Through its 6 Se, Cu1 shares edges with 6 Mn, and corners with 6 Cu (Cu–Se–Cu 123°). Through its 4 Se, Cu2 shares corners with 3 Cu (Cu–Se–Cu 123°) and 9 Mn. Through its 6 Se, Mn shares edges with 2 Cu and 4 Mn, and corners with 6 Cu.", "The relaxed crystal is itself among the listed phases, one from Alexandria."]}, "run_times": {"relaxation_and_ground_state": ["The learned potential PET-OMat, first guess at the structure, which DFT may not use (14 atoms): 11 s on 4 vCPUs (AMD EPYC).", "r²SCAN single point, 3 runs (14 atoms, spin-polarised): from 20 s (50 k-points) to 25 s (5×5×5 k-mesh, light settings) on 4 vCPUs (AMD EPYC), summing to 66 s.", "r²SCAN single point, 12 runs (spin-polarised): from 13 s (14 atoms, 196 k-points, light settings) to 81 s (56 atoms, 100 k-points) on 16 vCPUs (AMD EPYC), summing to 6.7 min.", "r²SCAN relaxation, 4 runs (spin-polarised): from 16 s (14 atoms, 5×5×5 k-mesh, 5 steps) to 3.6 min (56 atoms, 49 k-points, 4 steps) on 16 vCPUs, summing to 5.2 min.", "r²SCAN single point with band energies (14 atoms, 400 k-points, bands at 101 k-points, spin-polarised): 45 s on 16 vCPUs (AMD EPYC).", "Together these used 3.5 vCPU-hours."]}}